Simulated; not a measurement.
{"material": "Ti₂N on 6H-SiC(0001)", "family": "contacts to silicon carbide", "design": {"semiconductor": "6H-SiC", "face": "(0001)", "contact": "Ti2N"}, "name": "Ti₂N on 6H-SiC(0001)", "semiconductor": "6H-SiC", "semiconductor_face": "(0001)", "contact": "Ti2N", "contact_structure": "relaxed from COD 1100031", "contact_space_group": "P4_2/mnm", "spin": "none, so any magnetic order is left out", "terminating_element": null, "segregated_element": null, "method": "Periodic cells of alternating semiconductor and contact, each with two interfaces and its own orientation of the contact, which takes the strain. The learned potential PET-MAD chose each cell's endings and arrangement. Our DFT code then relaxed all but the semiconductor's middle in r²SCAN (PAW, 480 eV). A barrier joins r²SCAN's Fermi level to the bulk's HSE06 band edges through the electrostatic potential in that middle, with spin–orbit coupling in the valence edge. It is the named face's, and the interface energy is the mean of that face's and the opposite one's. The interface energy is against the bulk semiconductor and the strained contact, whose strain energy is the learned potential's, at the chemical potentials given, which are in the middle of any range that is left free, and against the pure element for any added atoms. That with no reservoir has each cell at the potentials that favour it least, of those that the two crystals allow. A relaxation has settled once its forces are under 0.12 eV/Å and the next step promises under 0.03 eV, or once they are under 0.35 eV/Å and two steps have gained under 0.03 eV.", "check_against_measurements": {"summary": "This method failed its comparison with measurements on such contacts. Against 8 published barriers of cleanly laid or reacted contacts on bare 6H-SiC, it was 0.39 eV off (root mean square), and 0.18 eV too high on average. Seven more, on oxygen-covered 3C-SiC, were 0.71 eV too low. Over all 15, the difference between two contacts was 0.51 eV off, which is worse than the 0.41 eV of predicting none, and had the right sign in only 12 of 23 pairs that differ by 0.2 eV or more. Most compounds, and interface energies, are unchecked. The calculated gaps are 0.11 to 0.14 eV under the measured ones in Hara's thesis (Kyoto University). So these values are this method's, and aren't known to be a real contact's.", "properties": {}}, "notes": ["on this polar face the barrier is rough, as the potential's slope in the semiconductor's middle is followed in a straight line to the face", "every interface is clean and at 0 K; the search lets the outer 3 to 4 Å of each crystal mix, which for a reactive metal can take up most or all of the contact, as that may be only 11 Å thick", "the search is short and can miss the lowest arrangement, and the barriers have no image lowering or band bending", "the k-mesh is shifted to leave out the zone's centre, so states at a band's very edge aren't sampled; a negative barrier means that the Fermi level lies in the band, and its size is rough", "VASP supplied the band edges' small steps from the k-mesh to the true extrema, and the spin–orbit shift", "the search could add or remove outer atoms, so the element that meets the contact needn't be the one that usually ends this face"], "electron_barrier_eV": 1.06, "hole_barrier_eV": 1.85, "hse06_band_gap_eV": 2.91, "interface_energy_J_per_m2": 1.61, "interface_energy_with_no_reservoir_J_per_m2": 2.05, "values_are": "means over the cells", "cells_without_a_result": 0, "barrier_standard_error_eV": 0.19, "barrier_standard_error_is": "from the 0.27 eV by which such a contact's cells usually scatter", "chemical_potentials_against_the_elements_eV": {"Si": -0.36, "C": -0.36, "Ti": -1.1, "N": -2.2}, "cells": [{"contact_face": "(111)", "contact_strains_percent": [6.5, -4.4], "area_angstrom2": 65.6, "formula": "C67N23Si64Ti47", "electron_barrier_eV": 1.13, "hole_barrier_eV": 1.78, "interface_energy_J_per_m2": 1.56, "rough_electron_barrier_at_the_opposite_face_eV": 0.66, "k_mesh": [4, 4, 1], "largest_force_eV_per_angstrom": 0.057, "relaxation_settled": true, "thickest_mixed_layer_angstrom": 0.3, "contact_atoms": 70, "contact_atoms_over_3.6_angstrom_from_the_semiconductors": 40, "structure_from_the_learned_potential": {"lattice_angstrom": [[-6.153, 0.0, 0.0], [3.077, -10.658, 0.0], [-1.592, 2.585, 33.625]], "species": ["Ti", "Ti", "Ti", "Ti", "N", "N", "Ti", "Ti", "Ti", "Ti", "N", "N", "N", "N", "N", "Ti", "Ti", "Ti", "Ti", "Ti", "Ti", "Ti", "C", "C", "C", "C", "C", "C", "C", "C", "Si", "Si", "Si", "Si", "Si", "Si", "Si", "Si", "C", "C", "C", "C", "C", "C", "C", "C", "Si", "Si", "Si", "Si", "Si", "Si", "Si", "Si", "C", "C", "C", "C", "C", "C", "C", "C", "Si", "Si", "Si", "Si", "Si", "Si", "Si", "Si", "C", "C", "C", "C", "C", "C", "C", "C", "Si", "Si", "Si", "Si", "Si", "Si", "Si", "Si", "C", "C", "C", "C", "C", "C", "C", "C", "Si", "Si", "Si", "Si", "Si", "Si", "Si", "Si", "C", "C", "C", "C", "C", "C", "C", "C", "Si", "Si", "Si", "Si", "Si", "Si", "Si", "Si", "C", "C", "C", "C", "C", "C", "C", "C", "Si", "Si", "Si", "Si", "Si", "Si", "Si", "Si", "C", "C", "C", "C", "C", "Si", "C", "Si", "Si", "Si", "C", "C", "Si", "Si", "Si", "Si", "C", "C", "Ti", "Ti", "Ti", "Ti", "Ti", "C", "N", "Ti", "N", "Ti", "Ti", "N", "N", "Ti", "Ti", "Ti", "Ti", "N", "N", "Ti", "Ti", "Ti", "Ti", "N", "N", "Ti", "Ti", "Ti", "Ti", "N", "N", "Ti", "Ti", "Ti", "Ti", "N", "N", "Ti", "Ti", "Ti", "Ti", "N", "N", "Ti", "Ti", "Ti", "Ti", "N", "N"], "cartesian_positions_angstrom": [[-2.991, -9.529, -14.489], [-0.005, -9.582, -14.448], [-4.551, -4.304, -14.424], [-1.446, -4.252, -14.462], [-1.487, -8.113, -14.444], [0.08, -2.85, -14.196], [-3.04, -6.726, -14.265], [0.057, -6.728, -14.261], [-1.506, -1.367, -14.167], [-4.484, -1.506, -14.092], [-2.961, -2.97, -14.018], [1.579, -10.043, -13.222], [-1.524, -10.316, -13.123], [-1.505, -5.952, -13.059], [1.574, -6.057, -12.992], [-1.505, -8.201, -12.277], [1.578, -8.121, -12.199], [-0.055, -0.023, -11.92], [0.085, -10.646, -11.894], [-1.665, -2.577, -11.904], [-3.045, -5.423, -11.883], [0.022, -5.43, -11.88], [-0.046, -1.762, -10.429], [-3.063, -7.111, -10.426], [-0.001, -7.112, -10.426], [-1.54, -4.427, -10.421], [-3.056, -1.756, -10.398], [-1.531, -9.782, -10.387], [1.546, -9.758, -10.38], [-4.617, -4.499, -10.385], [0.032, -3.53, -9.79], [-4.627, -0.938, -9.77], [-3.058, -8.876, -9.761], [-3.123, -3.541, -9.771], [-0.004, -8.873, -9.756], [-1.534, -6.23, -9.725], [1.544, -6.255, -9.692], [-1.536, -0.882, -9.684], [-0.0, -3.549, -7.893], [-4.621, -0.894, -7.884], [-3.074, -8.878, -7.875], [-3.08, -3.55, -7.884], [-0.001, -8.878, -7.873], [-1.537, -6.215, -7.863], [1.539, -6.232, -7.839], [-1.541, -0.881, -7.832], [-4.619, -2.666, -7.236], [-1.539, -2.669, -7.235], [0.001, -5.32, -7.232], [-0.011, -10.656, -7.228], [-1.538, -7.997, -7.228], [-3.072, -10.654, -7.227], [-3.077, -5.323, -7.228], [1.539, -8.007, -7.218], [-1.539, -7.992, -5.346], [-3.077, -5.328, -5.348], [-4.617, -2.666, -5.351], [1.538, -7.998, -5.34], [-0.001, -5.327, -5.35], [-1.54, -2.668, -5.35], [-3.083, 0.0, -5.346], [0.002, 0.001, -5.345], [-3.076, -8.882, -4.711], [1.538, -6.218, -4.715], [-0.001, -3.552, -4.714], [-0.002, -8.883, -4.711], [-1.538, -6.216, -4.714], [-3.078, -3.552, -4.715], [-4.616, -0.89, -4.713], [-1.54, -0.889, -4.718], [-3.077, -8.882, -2.831], [1.538, -6.217, -2.831], [0.0, -3.553, -2.831], [0.0, -8.882, -2.831], [-1.538, -6.217, -2.831], [-3.077, -3.553, -2.831], [-4.615, -0.888, -2.831], [-1.538, -0.888, -2.831], [1.538, -9.77, -2.204], [0.0, -7.105, -2.204], [-1.538, -4.441, -2.204], [-1.538, -9.77, -2.204], [-3.077, -7.105, -2.204], [-4.615, -4.441, -2.204], [0.0, -1.776, -2.204], [-3.077, -1.776, -2.204], [1.538, -9.77, -0.317], [0.0, -7.105, -0.317], [-1.538, -4.441, -0.317], [-1.538, -9.77, -0.317], [-3.077, -7.105, -0.317], [-4.615, -4.441, -0.317], [0.0, -1.776, -0.317], [-3.077, -1.776, -0.317], [-1.538, -7.993, 0.314], [-3.077, -5.329, 0.314], [-4.615, -2.664, 0.314], [1.538, -7.993, 0.314], [0.0, -5.329, 0.314], [-1.538, -2.664, 0.314], [-3.077, 0.0, 0.314], [0.0, 0.0, 0.314], [-1.538, -7.993, 2.206], [-3.077, -5.329, 2.206], [-4.615, -2.664, 2.206], [1.538, -7.993, 2.206], [0.0, -5.329, 2.206], [-1.538, -2.664, 2.206], [-3.077, 0.0, 2.206], [0.0, 0.0, 2.206], [1.538, -9.77, 2.831], [0.0, -7.105, 2.831], [-1.538, -4.441, 2.831], [-1.538, -9.77, 2.831], [-3.077, -7.105, 2.831], [-4.615, -4.441, 2.831], [0.0, -1.776, 2.831], [-3.077, -1.776, 2.831], [1.54, -9.788, 4.729], [0.004, -7.116, 4.679], [-1.541, -4.415, 4.707], [-1.539, -9.78, 4.74], [-3.078, -7.117, 4.685], [-4.611, -4.43, 4.722], [0.001, -1.766, 4.78], [-3.076, -1.766, 4.79], [-3.086, -8.884, 5.336], [1.538, -6.226, 5.284], [0.002, -3.558, 5.361], [0.011, -8.882, 5.33], [-1.535, -6.209, 5.247], [-3.078, -3.557, 5.38], [-4.617, -0.877, 5.426], [-1.535, -0.881, 5.426], [-1.533, -6.193, 7.063], [1.537, -6.224, 7.127], [-3.085, -8.861, 7.217], [0.006, -8.853, 7.2], [-0.0, -3.576, 7.265], [-0.0, 0.102, 7.967], [-3.084, -3.575, 7.315], [-3.075, -5.414, 7.768], [0.007, -5.393, 7.782], [-1.535, -7.928, 7.734], [-1.536, -0.859, 7.42], [-4.624, -0.857, 7.42], [1.532, -7.939, 7.886], [-1.524, -2.709, 7.935], [-4.638, -2.705, 7.945], [-0.004, -10.546, 7.981], [-1.558, -7.597, 9.478], [0.001, -10.365, 9.887], [-1.595, -1.195, 10.016], [-4.548, -1.209, 10.015], [-3.082, -3.685, 10.002], [-3.093, -6.46, 10.196], [-0.039, -6.489, 10.207], [-4.637, -4.99, 10.133], [-3.086, -10.475, 9.843], [-0.047, -3.721, 10.325], [-1.596, -5.056, 10.448], [1.553, -9.06, 10.476], [-1.601, -9.156, 10.536], [-3.082, -1.997, 11.32], [1.498, -7.312, 11.469], [-3.057, -0.073, 12.239], [1.494, -5.381, 12.331], [-0.042, -0.042, 12.292], [-1.537, -5.291, 12.411], [-0.001, -3.864, 12.455], [-1.553, -9.268, 12.554], [-1.571, -2.448, 12.647], [-3.124, -7.807, 12.748], [-4.607, -2.504, 12.668], [-0.034, -7.849, 12.774], [-1.564, -0.65, 13.629], [-3.119, -5.974, 13.669], [-0.002, -4.074, 14.535], [-1.55, -9.469, 14.578], [-3.088, -4.14, 14.585], [1.534, -9.503, 14.619], [-4.624, -2.664, 14.745], [-0.027, -8.05, 14.802], [-0.017, -1.223, 14.943], [-1.573, -6.566, 14.959], [-3.086, -1.267, 14.998], [1.5, -6.618, 14.987], [-3.074, -10.092, 15.938], [-1.543, -4.726, 15.872], [-4.61, -2.85, 16.816], [-0.018, -8.204, 16.851], [-1.533, -2.906, 16.834], [-3.101, -8.273, 16.866], [-3.077, -1.454, 17.085], [1.513, -6.799, 17.05], [-4.637, -0.021, 17.33], [-0.006, -5.322, 17.133], [-1.526, -0.063, 17.299], [-3.094, -5.396, 17.179], [-1.585, -8.756, 18.153], [0.009, -3.502, 18.031]]}, "structure_relaxed_in_r2scan": {"lattice_angstrom": [[-6.153, 0.0, 0.0], [3.077, -10.658, 0.0], [-1.465, 2.614, 33.615]], "species": ["Ti", "Ti", "Ti", "Ti", "N", "N", "Ti", "Ti", "Ti", "Ti", "N", "N", "N", "N", "N", "Ti", "Ti", "Ti", "Ti", "Ti", "Ti", "Ti", "C", "C", "C", "C", "C", "C", "C", "C", "Si", "Si", "Si", "Si", "Si", "Si", "Si", "Si", "C", "C", "C", "C", "C", "C", "C", "C", "Si", "Si", "Si", "Si", "Si", "Si", "Si", "Si", "C", "C", "C", "C", "C", "C", "C", "C", "Si", "Si", "Si", "Si", "Si", "Si", "Si", "Si", "C", "C", "C", "C", "C", "C", "C", "C", "Si", "Si", "Si", "Si", "Si", "Si", "Si", "Si", "C", "C", "C", "C", "C", "C", "C", "C", "Si", "Si", "Si", "Si", "Si", "Si", "Si", "Si", "C", "C", "C", "C", "C", "C", "C", "C", "Si", "Si", "Si", "Si", "Si", "Si", "Si", "Si", "C", "C", "C", "C", "C", "C", "C", "C", "Si", "Si", "Si", "Si", "Si", "Si", "Si", "Si", "C", "C", "C", "C", "C", "Si", "C", "Si", "Si", "Si", "C", "C", "Si", "Si", "Si", "Si", "C", "C", "Ti", "Ti", "Ti", "Ti", "Ti", "C", "N", "Ti", "N", "Ti", "Ti", "N", "N", "Ti", "Ti", "Ti", "Ti", "N", "N", "Ti", "Ti", "Ti", "Ti", "N", "N", "Ti", "Ti", "Ti", "Ti", "N", "N", "Ti", "Ti", "Ti", "Ti", "N", "N", "Ti", "Ti", "Ti", "Ti", "N", "N", "Ti", "Ti", "Ti", "Ti", "N", "N"], "cartesian_positions_angstrom": [[-3.032, -9.57, -14.44], [-0.038, -9.692, -14.397], [-4.621, -4.377, -14.385], [-1.478, -4.317, -14.454], [-1.499, -8.206, -14.36], [0.01, -2.916, -14.14], [-3.043, -6.786, -14.26], [0.025, -6.815, -14.24], [-1.43, -1.376, -14.155], [-4.483, -1.639, -13.974], [-3.053, -3.311, -13.357], [1.553, -10.087, -13.198], [-1.516, -10.443, -13.065], [-1.541, -6.02, -13.059], [1.564, -6.103, -12.974], [-1.512, -8.195, -12.236], [1.54, -8.133, -12.186], [-0.074, -0.072, -11.894], [0.108, -10.69, -11.851], [-1.652, -2.624, -11.93], [-3.068, -5.024, -12.132], [-0.003, -5.434, -11.92], [-0.026, -1.766, -10.396], [-3.076, -7.139, -10.435], [-0.008, -7.117, -10.45], [-1.549, -4.441, -10.435], [-3.051, -1.763, -10.37], [-1.538, -9.784, -10.374], [1.548, -9.771, -10.362], [-4.616, -4.49, -10.415], [0.03, -3.538, -9.802], [-4.618, -0.935, -9.753], [-3.061, -8.876, -9.751], [-3.115, -3.549, -9.78], [-0.011, -8.874, -9.767], [-1.572, -6.235, -9.783], [1.568, -6.251, -9.754], [-1.53, -0.897, -9.677], [-0.002, -3.556, -7.896], [-4.616, -0.891, -7.866], [-3.074, -8.883, -7.86], [-3.079, -3.553, -7.884], [0.0, -8.878, -7.873], [-1.54, -6.218, -7.89], [1.536, -6.234, -7.87], [-1.537, -0.881, -7.821], [-4.618, -2.669, -7.242], [-1.538, -2.674, -7.238], [-0.002, -5.33, -7.255], [-0.008, -10.652, -7.228], [-1.538, -7.991, -7.238], [-3.068, -10.652, -7.221], [-3.078, -5.329, -7.249], [1.539, -8.001, -7.23], [-1.537, -7.989, -5.345], [-3.078, -5.328, -5.353], [-4.617, -2.664, -5.348], [1.538, -7.995, -5.341], [-0.001, -5.326, -5.356], [-1.539, -2.666, -5.347], [-3.08, 0.003, -5.34], [0.004, 0.002, -5.336], [-3.075, -8.881, -4.714], [1.536, -6.217, -4.721], [-0.001, -3.554, -4.719], [-0.001, -8.881, -4.714], [-1.538, -6.215, -4.72], [-3.078, -3.554, -4.72], [-4.615, -0.889, -4.714], [-1.538, -0.888, -4.717], [-3.077, -8.882, -2.831], [1.538, -6.217, -2.831], [0.0, -3.553, -2.831], [0.0, -8.882, -2.831], [-1.538, -6.217, -2.831], [-3.077, -3.553, -2.831], [-4.615, -0.888, -2.831], [-1.538, -0.888, -2.831], [1.538, -9.77, -2.204], [0.0, -7.105, -2.204], [-1.538, -4.441, -2.204], [-1.538, -9.77, -2.204], [-3.077, -7.105, -2.204], [-4.615, -4.441, -2.204], [0.0, -1.776, -2.204], [-3.077, -1.776, -2.204], [1.538, -9.77, -0.317], [0.0, -7.105, -0.317], [-1.538, -4.441, -0.317], [-1.538, -9.77, -0.317], [-3.077, -7.105, -0.317], [-4.615, -4.441, -0.317], [0.0, -1.776, -0.317], [-3.077, -1.776, -0.317], [-1.538, -7.993, 0.314], [-3.077, -5.329, 0.314], [-4.615, -2.664, 0.314], [1.538, -7.993, 0.314], [0.0, -5.329, 0.314], [-1.538, -2.664, 0.314], [-3.077, 0.0, 0.314], [0.0, 0.0, 0.314], [-1.538, -7.993, 2.206], [-3.077, -5.329, 2.206], [-4.615, -2.664, 2.206], [1.538, -7.993, 2.206], [0.0, -5.329, 2.206], [-1.538, -2.664, 2.206], [-3.077, 0.0, 2.206], [0.0, 0.0, 2.206], [1.538, -9.77, 2.831], [0.0, -7.105, 2.831], [-1.538, -4.441, 2.831], [-1.538, -9.77, 2.831], [-3.077, -7.105, 2.831], [-4.615, -4.441, 2.831], [0.0, -1.776, 2.831], [-3.077, -1.776, 2.831], [1.54, -9.783, 4.725], [0.002, -7.112, 4.68], [-1.539, -4.415, 4.694], [-1.538, -9.778, 4.728], [-3.079, -7.114, 4.687], [-4.614, -4.433, 4.709], [0.003, -1.768, 4.768], [-3.074, -1.767, 4.775], [-3.083, -8.885, 5.344], [1.535, -6.221, 5.296], [0.003, -3.556, 5.361], [0.007, -8.882, 5.334], [-1.537, -6.198, 5.258], [-3.08, -3.557, 5.365], [-4.614, -0.876, 5.419], [-1.534, -0.88, 5.423], [-1.535, -6.189, 7.075], [1.532, -6.216, 7.139], [-3.079, -8.864, 7.223], [0.009, -8.863, 7.196], [0.007, -3.571, 7.253], [0.018, 0.09, 7.965], [-3.079, -3.573, 7.264], [-3.083, -5.399, 7.78], [0.004, -5.383, 7.796], [-1.527, -7.931, 7.734], [-1.524, -0.86, 7.408], [-4.611, -0.856, 7.385], [1.529, -7.938, 7.91], [-1.529, -2.717, 7.956], [-4.62, -2.7, 7.962], [-0.0, -10.558, 7.979], [-1.503, -7.591, 9.485], [0.013, -10.369, 9.893], [-1.582, -1.174, 10.014], [-4.549, -1.225, 10.078], [-3.07, -3.662, 10.182], [-3.034, -6.415, 10.206], [-0.003, -6.466, 10.24], [-4.599, -5.007, 10.144], [-3.058, -10.447, 9.834], [0.01, -3.711, 10.377], [-1.572, -5.04, 10.491], [1.586, -9.036, 10.49], [-1.566, -9.15, 10.55], [-3.009, -1.96, 11.353], [1.562, -7.289, 11.481], [-3.04, -0.068, 12.273], [1.513, -5.39, 12.403], [-0.002, 0.007, 12.305], [-1.488, -5.246, 12.439], [0.045, -3.87, 12.5], [-1.513, -9.257, 12.577], [-1.492, -2.408, 12.663], [-3.064, -7.77, 12.718], [-4.539, -2.518, 12.68], [0.033, -7.868, 12.778], [-1.512, -0.643, 13.638], [-3.06, -5.971, 13.688], [0.028, -4.026, 14.571], [-1.502, -9.42, 14.585], [-3.07, -4.184, 14.654], [1.559, -9.545, 14.673], [-4.56, -2.676, 14.771], [0.039, -8.047, 14.82], [0.086, -1.195, 14.914], [-1.476, -6.534, 14.941], [-2.989, -1.335, 15.003], [1.607, -6.688, 15.016], [-3.01, -10.102, 15.946], [-1.474, -4.75, 15.896], [-4.553, -2.826, 16.841], [0.032, -8.184, 16.875], [-1.477, -2.97, 16.886], [-3.055, -8.353, 16.941], [-2.985, -1.48, 17.092], [1.602, -6.841, 17.078], [-4.506, -0.004, 17.19], [0.12, -5.329, 17.145], [-1.425, -0.142, 17.292], [-2.974, -5.483, 17.219], [-1.486, -8.902, 18.24], [0.093, -3.522, 18.074]]}}, {"contact_face": "(210)", "contact_strains_percent": [1.8, -3.4], "area_angstrom2": 65.6, "formula": "C74N22Si72Ti40", "electron_barrier_eV": 0.99, "hole_barrier_eV": 1.92, "interface_energy_J_per_m2": 1.66, "rough_electron_barrier_at_the_opposite_face_eV": 0.62, "k_mesh": [4, 4, 1], "largest_force_eV_per_angstrom": 0.113, "relaxation_settled": true, "thickest_mixed_layer_angstrom": 0.3, "contact_atoms": 62, "contact_atoms_over_3.6_angstrom_from_the_semiconductors": 30, "structure_from_the_learned_potential": {"lattice_angstrom": [[6.153, 0.0, 0.0], [0.0, 10.658, 0.0], [0.007, 5.306, 34.182]], "species": ["Ti", "Ti", "Ti", "Ti", "N", "N", "N", "N", "Ti", "Ti", "Ti", "Ti", "N", "N", "Ti", "Ti", "C", "C", "Ti", "Ti", "C", "C", "C", "C", "C", "C", "C", "C", "Si", "Si", "Si", "Si", "Si", "Si", "Si", "Si", "C", "C", "C", "C", "C", "C", "C", "C", "Si", "Si", "Si", "Si", "Si", "Si", "Si", "Si", "C", "C", "C", "C", "C", "C", "C", "C", "Si", "Si", "Si", "Si", "Si", "Si", "Si", "Si", "C", "C", "C", "C", "C", "C", "C", "C", "Si", "Si", "Si", "Si", "Si", "Si", "Si", "Si", "C", "C", "C", "C", "C", "C", "C", "C", "Si", "Si", "Si", "Si", "Si", "Si", "Si", "Si", "C", "C", "C", "C", "C", "C", "C", "C", "Si", "Si", "Si", "Si", "Si", "Si", "Si", "Si", "C", "C", "C", "C", "C", "C", "C", "C", "Si", "Si", "Si", "Si", "Si", "Si", "Si", "Si", "C", "C", "C", "C", "C", "C", "C", "C", "Si", "Si", "Si", "Si", "Si", "Si", "Si", "Si", "C", "C", "C", "C", "C", "C", "C", "C", "Si", "Si", "Si", "Si", "Si", "Si", "Si", "Si", "N", "N", "N", "N", "Ti", "Ti", "Ti", "Ti", "Ti", "Ti", "Ti", "Ti", "N", "N", "Ti", "Ti", "Ti", "Ti", "N", "N", "Ti", "Ti", "Ti", "Ti", "N", "N", "Ti", "Ti", "Ti", "Ti", "N", "N", "Ti", "Ti", "Ti", "Ti", "N", "N", "Ti", "Ti", "Ti", "Ti", "N", "N"], "cartesian_positions_angstrom": [[4.611, 9.791, -14.392], [1.535, 9.791, -14.392], [3.075, 4.06, -14.382], [-0.002, 4.06, -14.382], [3.077, 5.947, -13.423], [0.0, 5.947, -13.423], [-0.0, 0.571, -13.516], [3.076, 0.571, -13.516], [1.537, 2.013, -12.923], [4.614, 2.013, -12.923], [3.076, 7.669, -12.307], [-0.0, 7.669, -12.307], [4.615, 8.963, -12.509], [1.538, 8.963, -12.509], [1.538, 4.977, -12.299], [4.614, 4.977, -12.299], [-0.0, 3.378, -12.164], [3.076, 3.378, -12.164], [-0.002, 10.269, -11.851], [3.075, 10.269, -11.851], [3.076, 3.603, -10.575], [6.153, 3.603, -10.575], [1.539, 0.841, -10.531], [4.615, 0.841, -10.531], [1.538, 6.286, -10.459], [4.615, 6.287, -10.459], [-0.001, 8.842, -10.22], [3.076, 8.842, -10.219], [0.0, 1.764, -9.878], [3.077, 1.764, -9.879], [-0.001, 7.088, -9.687], [3.076, 7.088, -9.687], [1.538, 4.494, -9.763], [4.614, 4.494, -9.763], [4.614, 9.705, -9.648], [1.538, 9.705, -9.648], [-0.001, 1.778, -7.96], [3.076, 1.778, -7.961], [1.538, 4.436, -7.904], [3.076, 7.09, -7.821], [4.614, 4.436, -7.904], [-0.001, 7.089, -7.821], [4.614, 9.787, -7.802], [1.538, 9.787, -7.802], [4.614, 2.65, -7.287], [1.538, 2.65, -7.287], [3.076, 5.32, -7.226], [-0.001, 5.32, -7.226], [3.076, 0.022, -7.218], [-0.001, 0.022, -7.219], [4.614, 7.99, -7.194], [1.537, 7.99, -7.193], [-0.001, 0.012, -5.339], [3.076, 0.012, -5.338], [1.537, 2.66, -5.383], [-0.001, 5.318, -5.347], [4.614, 2.66, -5.383], [3.075, 5.318, -5.347], [1.537, 7.994, -5.322], [4.614, 7.994, -5.322], [4.615, 9.778, -4.71], [1.538, 9.777, -4.71], [6.153, 1.782, -4.721], [4.614, 4.43, -4.718], [3.076, 1.782, -4.721], [1.537, 4.43, -4.718], [6.152, 7.101, -4.706], [3.076, 7.101, -4.706], [4.615, 9.77, -2.831], [1.538, 9.77, -2.831], [6.153, 1.776, -2.831], [4.615, 4.441, -2.831], [3.077, 1.776, -2.831], [1.538, 4.441, -2.831], [6.153, 7.105, -2.831], [3.077, 7.105, -2.831], [3.077, 8.882, -2.204], [6.153, 8.882, -2.204], [4.615, 0.888, -2.204], [3.077, 3.553, -2.204], [1.538, 0.888, -2.204], [6.153, 3.553, -2.204], [4.615, 6.217, -2.204], [1.538, 6.217, -2.204], [3.077, 8.882, -0.317], [6.153, 8.882, -0.317], [4.615, 0.888, -0.317], [3.077, 3.553, -0.317], [1.538, 0.888, -0.317], [6.153, 3.553, -0.317], [4.615, 6.217, -0.317], [1.538, 6.217, -0.317], [0.0, 0.0, 0.314], [3.077, 0.0, 0.314], [1.538, 2.664, 0.314], [0.0, 5.329, 0.314], [4.615, 2.664, 0.314], [3.077, 5.329, 0.314], [1.538, 7.993, 0.314], [4.615, 7.993, 0.314], [0.0, 0.0, 2.206], [3.077, 0.0, 2.206], [1.538, 2.664, 2.206], [0.0, 5.329, 2.206], [4.615, 2.664, 2.206], [3.077, 5.329, 2.206], [1.538, 7.993, 2.206], [4.615, 7.993, 2.206], [3.077, 8.882, 2.831], [6.153, 8.882, 2.831], [4.615, 0.888, 2.831], [3.077, 3.553, 2.831], [1.538, 0.888, 2.831], [6.153, 3.553, 2.831], [4.615, 6.217, 2.831], [1.538, 6.217, 2.831], [3.076, 8.894, 4.734], [6.152, 8.894, 4.734], [4.614, 0.892, 4.739], [3.076, 3.539, 4.71], [1.538, 0.892, 4.739], [6.153, 3.539, 4.711], [4.615, 6.217, 4.716], [1.538, 6.217, 4.716], [4.614, 9.782, 5.367], [1.538, 9.782, 5.367], [6.153, 1.774, 5.368], [4.614, 4.426, 5.312], [3.076, 1.774, 5.369], [1.538, 4.426, 5.312], [6.153, 7.111, 5.332], [3.076, 7.111, 5.332], [4.615, 4.419, 7.18], [1.538, 4.419, 7.18], [3.076, 7.116, 7.218], [-0.0, 7.116, 7.218], [1.539, 9.788, 7.29], [4.616, 9.788, 7.29], [0.001, 1.776, 7.292], [3.078, 1.775, 7.293], [3.076, 5.308, 7.769], [-0.0, 5.308, 7.77], [1.538, 7.999, 7.85], [4.614, 7.999, 7.85], [1.539, 2.678, 7.899], [4.616, 2.678, 7.899], [3.077, 10.665, 7.937], [0.001, 10.666, 7.937], [3.075, 5.283, 9.607], [-0.001, 5.283, 9.607], [1.538, 7.978, 9.762], [4.615, 7.978, 9.762], [1.536, 2.677, 9.823], [4.613, 2.677, 9.823], [3.077, 10.636, 9.917], [0.0, 10.636, 9.917], [3.076, 7.002, 10.239], [-0.0, 7.002, 10.239], [1.537, 4.497, 10.367], [4.614, 4.497, 10.367], [-0.001, 1.809, 10.461], [3.075, 1.809, 10.461], [1.54, 9.724, 10.492], [4.616, 9.724, 10.492], [3.076, 6.685, 11.943], [-0.001, 6.685, 11.943], [1.54, 9.707, 12.344], [4.616, 9.707, 12.344], [1.542, 2.936, 12.465], [4.619, 2.936, 12.465], [3.08, 8.38, 12.802], [0.003, 8.38, 12.802], [1.54, 5.788, 12.902], [4.617, 5.788, 12.902], [0.003, 0.546, 12.818], [3.08, 0.546, 12.818], [3.08, 2.374, 13.792], [0.003, 2.374, 13.792], [0.003, 4.224, 14.724], [3.08, 4.224, 14.724], [1.543, 9.619, 14.787], [4.619, 9.619, 14.787], [1.542, 5.632, 14.976], [4.619, 5.632, 14.976], [1.543, 1.801, 15.137], [4.62, 1.801, 15.137], [3.082, 7.048, 15.292], [0.006, 7.048, 15.292], [3.08, 8.997, 16.078], [0.004, 8.997, 16.078], [3.082, 0.172, 17.043], [0.005, 0.172, 17.043], [1.54, 5.249, 16.985], [4.617, 5.249, 16.985], [1.543, 1.521, 17.292], [4.619, 1.521, 17.292], [1.543, 8.46, 17.357], [4.62, 8.46, 17.357], [3.081, 2.864, 17.554], [0.005, 2.864, 17.554], [3.079, 4.723, 18.302], [0.002, 4.723, 18.302], [3.081, 6.692, 18.876], [0.004, 6.692, 18.876], [1.544, 1.15, 19.413], [4.621, 1.15, 19.413], [1.544, 8.016, 19.352], [4.62, 8.016, 19.352]]}, "structure_relaxed_in_r2scan": {"lattice_angstrom": [[6.153, 0.0, 0.0], [0.0, 10.658, 0.0], [0.003, 5.045, 34.196]], "species": ["Ti", "Ti", "Ti", "Ti", "N", "N", "N", "N", "Ti", "Ti", "Ti", "Ti", "N", "N", "Ti", "Ti", "C", "C", "Ti", "Ti", "C", "C", "C", "C", "C", "C", "C", "C", "Si", "Si", "Si", "Si", "Si", "Si", "Si", "Si", "C", "C", "C", "C", "C", "C", "C", "C", "Si", "Si", "Si", "Si", "Si", "Si", "Si", "Si", "C", "C", "C", "C", "C", "C", "C", "C", "Si", "Si", "Si", "Si", "Si", "Si", "Si", "Si", "C", "C", "C", "C", "C", "C", "C", "C", "Si", "Si", "Si", "Si", "Si", "Si", "Si", "Si", "C", "C", "C", "C", "C", "C", "C", "C", "Si", "Si", "Si", "Si", "Si", "Si", "Si", "Si", "C", "C", "C", "C", "C", "C", "C", "C", "Si", "Si", "Si", "Si", "Si", "Si", "Si", "Si", "C", "C", "C", "C", "C", "C", "C", "C", "Si", "Si", "Si", "Si", "Si", "Si", "Si", "Si", "C", "C", "C", "C", "C", "C", "C", "C", "Si", "Si", "Si", "Si", "Si", "Si", "Si", "Si", "C", "C", "C", "C", "C", "C", "C", "C", "Si", "Si", "Si", "Si", "Si", "Si", "Si", "Si", "N", "N", "N", "N", "Ti", "Ti", "Ti", "Ti", "Ti", "Ti", "Ti", "Ti", "N", "N", "Ti", "Ti", "Ti", "Ti", "N", "N", "Ti", "Ti", "Ti", "Ti", "N", "N", "Ti", "Ti", "Ti", "Ti", "N", "N", "Ti", "Ti", "Ti", "Ti", "N", "N", "Ti", "Ti", "Ti", "Ti", "N", "N"], "cartesian_positions_angstrom": [[4.614, 9.95, -14.415], [1.537, 9.95, -14.415], [3.075, 4.17, -14.356], [-0.001, 4.17, -14.356], [3.075, 6.054, -13.416], [-0.002, 6.054, -13.416], [-0.001, 0.744, -13.508], [3.076, 0.744, -13.508], [1.537, 2.114, -12.913], [4.614, 2.114, -12.913], [3.075, 7.878, -12.567], [-0.001, 7.878, -12.567], [4.614, 9.171, -12.554], [1.537, 9.171, -12.554], [1.536, 5.13, -12.297], [4.613, 5.13, -12.297], [-0.002, 3.498, -12.124], [3.075, 3.498, -12.124], [-0.001, 10.394, -11.868], [3.076, 10.394, -11.868], [3.077, 3.566, -10.508], [6.154, 3.566, -10.508], [1.538, 0.84, -10.496], [4.615, 0.84, -10.496], [1.538, 6.219, -10.394], [4.615, 6.219, -10.394], [-0.0, 8.83, -10.293], [3.076, 8.83, -10.293], [0.0, 1.759, -9.854], [3.077, 1.759, -9.854], [0.0, 7.072, -9.758], [3.077, 7.072, -9.758], [1.539, 4.447, -9.741], [4.616, 4.447, -9.741], [4.615, 9.676, -9.695], [1.538, 9.676, -9.695], [-0.0, 1.761, -7.93], [3.077, 1.761, -7.93], [1.538, 4.415, -7.871], [3.077, 7.079, -7.851], [4.615, 4.415, -7.871], [0.0, 7.079, -7.851], [4.615, 9.762, -7.83], [1.538, 9.762, -7.83], [4.615, 2.636, -7.269], [1.538, 2.636, -7.269], [3.077, 5.317, -7.232], [-0.0, 5.317, -7.232], [3.077, -0.003, -7.235], [-0.0, -0.003, -7.235], [4.615, 7.969, -7.224], [1.538, 7.969, -7.224], [-0.0, 0.0, -5.343], [3.077, 0.0, -5.343], [1.538, 2.652, -5.364], [-0.0, 5.316, -5.343], [4.615, 2.652, -5.364], [3.077, 5.316, -5.343], [1.538, 7.987, -5.334], [4.615, 7.987, -5.334], [4.615, 9.766, -4.718], [1.538, 9.766, -4.718], [6.153, 1.77, -4.722], [4.615, 4.427, -4.721], [3.077, 1.77, -4.722], [1.538, 4.427, -4.721], [6.153, 7.098, -4.715], [3.077, 7.098, -4.715], [4.615, 9.77, -2.831], [1.538, 9.77, -2.831], [6.153, 1.776, -2.831], [4.615, 4.441, -2.831], [3.077, 1.776, -2.831], [1.538, 4.441, -2.831], [6.153, 7.105, -2.831], [3.077, 7.105, -2.831], [3.077, 8.882, -2.204], [6.153, 8.882, -2.204], [4.615, 0.888, -2.204], [3.077, 3.553, -2.204], [1.538, 0.888, -2.204], [6.153, 3.553, -2.204], [4.615, 6.217, -2.204], [1.538, 6.217, -2.204], [3.077, 8.882, -0.317], [6.153, 8.882, -0.317], [4.615, 0.888, -0.317], [3.077, 3.553, -0.317], [1.538, 0.888, -0.317], [6.153, 3.553, -0.317], [4.615, 6.217, -0.317], [1.538, 6.217, -0.317], [0.0, 0.0, 0.314], [3.077, 0.0, 0.314], [1.538, 2.664, 0.314], [0.0, 5.329, 0.314], [4.615, 2.664, 0.314], [3.077, 5.329, 0.314], [1.538, 7.993, 0.314], [4.615, 7.993, 0.314], [0.0, 0.0, 2.206], [3.077, 0.0, 2.206], [1.538, 2.664, 2.206], [0.0, 5.329, 2.206], [4.615, 2.664, 2.206], [3.077, 5.329, 2.206], [1.538, 7.993, 2.206], [4.615, 7.993, 2.206], [3.077, 8.882, 2.831], [6.153, 8.882, 2.831], [4.615, 0.888, 2.831], [3.077, 3.553, 2.831], [1.538, 0.888, 2.831], [6.153, 3.553, 2.831], [4.615, 6.217, 2.831], [1.538, 6.217, 2.831], [3.077, 8.893, 4.722], [6.153, 8.892, 4.722], [4.615, 0.894, 4.728], [3.077, 3.547, 4.705], [1.538, 0.894, 4.728], [6.153, 3.546, 4.705], [4.615, 6.219, 4.711], [1.538, 6.219, 4.711], [4.615, 9.783, 5.362], [1.538, 9.783, 5.362], [6.154, 1.781, 5.367], [4.615, 4.432, 5.325], [3.077, 1.781, 5.367], [1.538, 4.432, 5.325], [6.153, 7.114, 5.336], [3.077, 7.114, 5.336], [4.615, 4.429, 7.187], [1.539, 4.429, 7.187], [3.077, 7.117, 7.215], [0.0, 7.117, 7.215], [1.539, 9.79, 7.264], [4.615, 9.79, 7.264], [0.0, 1.784, 7.269], [3.077, 1.784, 7.269], [3.077, 5.316, 7.8], [0.0, 5.316, 7.8], [1.539, 8.007, 7.857], [4.615, 8.007, 7.857], [1.539, 2.681, 7.902], [4.615, 2.681, 7.902], [3.077, 10.675, 7.918], [0.0, 10.675, 7.918], [3.077, 5.308, 9.637], [0.0, 5.308, 9.637], [1.539, 7.999, 9.762], [4.616, 7.999, 9.762], [1.539, 2.686, 9.806], [4.616, 2.686, 9.806], [3.077, 10.664, 9.852], [0.001, 10.664, 9.852], [3.077, 7.027, 10.266], [0.001, 7.027, 10.266], [1.539, 4.504, 10.409], [4.616, 4.504, 10.409], [0.001, 1.818, 10.51], [3.077, 1.818, 10.51], [1.539, 9.77, 10.458], [4.616, 9.77, 10.458], [3.078, 6.738, 11.994], [0.001, 6.738, 11.994], [1.54, 9.767, 12.312], [4.616, 9.767, 12.312], [1.539, 2.992, 12.614], [4.616, 2.993, 12.614], [3.078, 8.5, 12.691], [0.001, 8.5, 12.691], [1.539, 5.825, 12.932], [4.616, 5.825, 12.932], [0.001, 0.604, 13.07], [3.078, 0.604, 13.07], [3.078, 2.444, 13.9], [0.001, 2.444, 13.9], [0.001, 4.279, 14.762], [3.078, 4.279, 14.762], [1.54, 9.527, 14.793], [4.616, 9.527, 14.793], [1.54, 5.668, 14.997], [4.616, 5.668, 14.997], [1.54, 1.88, 15.235], [4.616, 1.88, 15.235], [3.078, 7.022, 15.357], [0.001, 7.022, 15.357], [3.078, 8.946, 16.102], [0.001, 8.946, 16.102], [3.078, 0.115, 16.978], [0.001, 0.115, 16.978], [1.54, 5.148, 17.0], [4.616, 5.148, 17.0], [1.54, 1.448, 17.324], [4.616, 1.448, 17.324], [1.54, 8.433, 17.432], [4.616, 8.433, 17.432], [3.078, 2.761, 17.67], [0.001, 2.761, 17.67], [3.078, 4.637, 18.321], [0.001, 4.637, 18.321], [3.078, 6.595, 18.889], [0.001, 6.595, 18.889], [1.54, 0.907, 19.373], [4.616, 0.907, 19.373], [1.54, 7.886, 19.404], [4.616, 7.886, 19.404]]}}], "notes_on_the_results": {"notes": ["the search could add or remove atoms at the chemical potentials given, as if from a reservoir, and the interface energy includes what that gained; had the two crystals been their only source, with pure elements left over, the same cells would give 2.05 J/m², or less if those elements reacted in turn"]}, "run_times": ["structure search with the learned potential PET-MAD, 2 runs (201 to 208 atoms): 1,061 to 1,568 s each on 16 vCPUs (AMD EPYC).", "r²SCAN relaxation in our DFT code, 2 runs (201 to 208 atoms): 261 to 385 s each on 16 vCPUs (AMD EPYC).", "r²SCAN single point in our DFT code (201 atoms): 776 s on 16 vCPUs (AMD EPYC).", "r²SCAN single point in our DFT code (208 atoms): 174 s on 16 vCPUs (AMD EPYC)."]}